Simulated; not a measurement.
{"property": "core-level binding energies and their shifts (XPS)", "surface": "bare anatase TiO₂(101)", "species": "H2S (hydrogen sulfide), adsorbed whole. Its S is bonded to 1 Ti of the surface. It donates 2 hydrogen bonds.", "structure_from": "r²SCAN+rVV10 in our DFT code relaxed it, after a search with a learned potential. It's the lowest structure found in which the adsorbate stays whole, and its reactions, which may lead lower, weren't searched for. In that functional it lies at -0.75 eV from the clean slab and the free adsorbate.", "series": ["Core levels after adsorption of the hydrides of Si, P, S and Cl on bare anatase TiO₂(101), changing the element", "Core levels after adsorption of the hydrides of group 16 on bare anatase TiO₂(101), changing the element", "Core levels after adsorption of H2S and the thiols, RSH, on bare anatase TiO₂(101), changing the group R", "Core levels after adsorption of H2S on bare oxides, changing the oxide", "Core levels after adsorption of H2S on bare TiO₂ and SrTiO₃, changing the form and face"], "slab": "The slab was cut from the bulk crystal, with 4 corrugated layers, of which the lowest is held. Its back is bare and relaxed. Here its cell has 96 O, 48 Ti, S and 2 H in all, on 1.16 nm², which makes 0.86 of the added species per nm².", "definition": "A binding energy is the energy that takes one electron out of that atom's core shell, with the other electrons relaxed and the nuclei held, as in the main line of an X-ray photoelectron spectrum (XPS). It counts from the clean face's vacuum level, with the substrate's own lines held where they are on the clean face, as spectra are aligned in practice. A measured spectrum counts from the sample's Fermi level, and so lies several eV lower, so it's the distances between the lines here, the substrate's included, that compare with one. A shift is this line less the other, so that a positive one is a higher binding energy. Its initial-state part is the change in the depth of the shell's Kohn–Sham level without a hole, and its final-state part is the rest, which is negative where the hole is better screened. Satellites, multiplets and vibrations are left out.", "method": "Plane-wave PAW DFT in VASP 6.6.1, in r²SCAN, HSE06 and PBEsol, all on that one structure, with a cutoff of 450 eV, real-space projectors, Gaussian smearing of 0.05 eV, the Γ point, and the Coulomb kernel cut off across the vacuum. The PAW files are O, Ti_sv, S_GW and H. Each energy is the difference of two self-consistent total energies, with and without the hole (ΔSCF). The hole is spherical and has no spin, and the rest of the core is frozen. The runs have no spin. The electron leaves the slab. Our own classical correction turns the thin slab, with a hole in every cell, into a thick solid with one hole. It treats the hole as a charge in a layered dielectric (after Komsa and Pasquarello, Phys. Rev. Lett. 110, 095505, 2013), whose permittivity is the slab's own answer to a field in r²SCAN. With a hole the bands' fillings are held, with few or no empty bands, so VASP's warnings of too few bands and of their order are expected. The energy is minimised until a step gains under 3 meV, or for at most 16 steps (twice, if those still gain over 30), in PBEsol from the ground state's orbitals, and then in each other functional from the last one's. That aims at the state which grows out of the ground state, though where the hole pulls an empty level down, electrons can drift into it. Charges are Bader's, from critic2, and count the hole's own. They're only a rough guide to a shift, since a hole makes its atom's basin swell, and the border between two atoms of one element moves easily. So a species' gain of Bader electrons overstates what the hole draws from the slab, most of all where its atom is bonded to the surface. A bond here is a distance within about 0.4 Å of the sum of two covalent radii.", "scale": "The calculation gives only differences, so each functional is made to match one measured line of each element, which no shift depends on: S 2p3/2 at 170.2 eV in H2S gas (as given by Jolly, 1980); Ti 2p3/2 at 453.8 eV from the Fermi level in titanium (as given by the X-Ray Data Booklet), with HSE06 made to match r²SCAN on TiCl4 gas instead; O 1s at 539.9 eV in H2O gas (as given by Ozaki et al., 2016). ", "known_errors": "Our lab check was on OH, water and small molecules on oxides, half of them on TiO₂. r²SCAN missed 14 measured shifts between two lines of one element in one sample by 0.30 eV on average, or 11% of their mean size (HSE06 by 0.31 eV and PBEsol by 0.29 eV), and by 1.1 at most, and had the right sign in 14 of the 14 of 0.2 eV or more. It missed 4 distances between lines of unlike elements by 0.34 eV on average, or 0.16% (HSE06 by 0.26 eV and PBEsol by 0.53 eV), and by 0.5 at most. That met our own marks. It had no case like this one, with such a species on this sort of substrate, so these values' errors may be larger. A transition metal's own line in a compound is less sure: r²SCAN missed 6 measured shifts of Ti, Cr, Fe and Co between gases by 0.45 eV on average, or 18% (HSE06 by 0.30 eV). The scale of Ti is set in a metallic crystal, and carries over to other materials less well. On such scales r²SCAN's binding energies of gases were off from measurements by -0.1 to +0.1 eV for Sn, -1.2 to -0.3 eV for Ti, -1.1 to -0.3 eV for Cr, +0.3 to +0.4 eV for Fe and +0.2 to +0.9 eV for Co (at most 0.3%), and no other element was tested. A distance between such a line and another element's has that error too, and shifts between like compounds should be surer. On the molecules by which we chose the PAW files, r²SCAN's shifts differed on average from those of all-electron PySCF, whose whole core relaxes, by 0.29 eV for S (6%; 6 molecules; 0.05 eV in the final-state part alone), 0.09 eV for Ti (3%; 3 molecules; 0.10 eV in the final-state part alone) and 0.03 eV for O (2%; 8 molecules; 0.05 eV in the final-state part alone). In tests on a few insulators and semiconductors, a line moved by 0.03 eV on average and 0.16 at most with the holes twice as far apart, at the same coverage (21 holes, in PBEsol); by 0.03 eV on average and 0.10 at most with a thicker slab (9 holes, in PBEsol); by 0.01 eV on average and 0.08 at most with a finer k-mesh (15 holes, in PBEsol); by 0.03 eV on average and 0.13 at most with a cutoff of 600 eV and exact projectors (9 holes, in r²SCAN). Between our thin slabs of one compound, the distance of the substrate's own lines from each other varies by up to about 0.4 eV (0.7 in SrTiO₃). No shift of a surface species from a free molecule was checked against measurements, and such a one also has the error of the face's vacuum level. The lines are for this coverage, and include the field of the species in the other cells. In three PBEsol tests outside metals, a quarter of the coverage moved a line by 0.14 to 0.37 eV, or 14 to 27% of the species' change to the vacuum level. A line also depends on its structure: bonds 0.02 Å shorter moved one molecule's Hf 4f by 0.22 eV.", "substrate": {"about": "Its own lines are of a hole on one atom near the clean slab's middle, which is only 6 Å under its outermost atoms, moved by their initial-state shifts to the mean of that element's atoms there.", "binding_energy_eV": {"Ti 2p3/2": {"r²SCAN": 463.4, "HSE06": 463.7, "PBEsol": 462.98}, "O 1s": {"r²SCAN": 535.58, "HSE06": 535.64, "PBEsol": 535.67}}, "electronic_permittivity_in_the_slab's_middle_in_r²SCAN": 5.3, "change_of_the_vacuum_level_from_the_clean_face's_in_r²SCAN_eV": -0.22}, "lines": [{"line": "S 2p3/2", "atom": "S1", "which_is": "S in H2S, bonded to 2 H, and to Ti of the surface", "atoms_like_it_with_itself": 1, "bond_lengths_ang": {"H": [1.35, 1.35], "surface Ti": [2.79]}, "hydrogen_bonds": ["donated to O, 2.25 Å from the H", "donated to O, 2.25 Å from the H"], "height_over_the_clean_face's_outermost_heavy_atom_ang": 1.8, "binding_energy_eV": {"r²SCAN": 169.28, "HSE06": 169.37, "PBEsol": 169.18}, "shifts": [{"from": "free H2S's S bonded to 2 H", "eV": {"r²SCAN": -0.92, "HSE06": -0.83, "PBEsol": -1.02}, "initial-state_part_in_r²SCAN_eV": 1.0, "final-state_part_in_r²SCAN_eV": -1.92}], "in_r²SCAN": {"bader_charge_without_and_with_the_hole_e": [-0.02, -0.07], "species'_gain_of_bader_electrons_with_the_hole": 0.2, "correction_for_the_hole's_images_already_included_eV": 3.45}}, {"line": "Ti 2p3/2", "atom": "Ti2", "which_is": "surface Ti bonded to 5 O, and to S of the species", "atoms_like_it_with_itself": 1, "bond_lengths_ang": {"O": [1.83, 1.84, 1.97, 1.97, 2.05], "species S": [2.79]}, "height_over_the_clean_face's_outermost_heavy_atom_ang": -0.7, "binding_energy_eV": {"r²SCAN": 463.33, "HSE06": 463.57, "PBEsol": 462.92}, "shifts": [{"from": "the substrate's own line", "eV": {"r²SCAN": -0.07, "HSE06": -0.13, "PBEsol": -0.06}, "initial-state_part_in_r²SCAN_eV": -0.23, "final-state_part_in_r²SCAN_eV": 0.16}], "in_r²SCAN": {"bader_charge_without_and_with_the_hole_e": [2.27, 2.06], "correction_for_the_hole's_images_already_included_eV": 3.06}}], "agreement_of_the_functionals": {"shifts_whose_sign_they_agree_on": 1, "shifts_whose_sign_they_disagree_on": 0, "other_shifts_within_0.1_eV_of_zero_in_one_or_more": 1, "their_mean_span": "0.13 eV, or 26% of the shifts' mean size"}, "clean_face's_top_atoms'_binding_energies_in_r²SCAN_eV": ["Ti bonded to 5 O, 0.9 Å deep: 463.26", "Ti bonded to 6 O, 1.4 Å deep: 463.46"], "structure": {"about": "In Å, with z along the outward normal. The atoms with lines are numbered, and the rest of the species and the slab's nearest atoms follow.", "cell_ang": [[11.325, 0.0, 0.0], [0.0, 10.247, 0.0], [0.0, 0.0, 25.0]], "atoms": ["S1 0.00 0.00 0.00", "Ti2 -0.01 1.18 -2.53", "H -0.95 -0.91 -0.29", "H 0.97 -0.89 -0.29", "O 0.00 2.82 -1.73", "O -0.01 2.14 -4.09", "O -1.91 0.69 -2.45", "O 1.90 0.69 -2.45", "O 0.00 -0.74 -3.24", "O -1.88 -2.30 -1.80", "O 1.87 -2.30 -1.80", "Ti 0.00 3.95 -3.17", "Ti -1.89 -1.14 -3.24", "Ti 1.88 -1.14 -3.24"]}, "run_times": ["the ground state of a slab in VASP, in PBEsol and then r²SCAN and then HSE06, with its answer to a field (147 atoms): 3,111 s on 16 vCPUs (AMD EPYC).", "a core hole of a slab in VASP, in PBEsol and then r²SCAN and then HSE06, 2 runs (147 atoms): 1,841 to 3,167 s each on 16 vCPUs (AMD EPYC, Intel Xeon)."]}